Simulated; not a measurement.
{"formula": "NdNi2Si2", "space_group": "I4/mmm", "property": "Bader charges", "method": {"name": "r²SCAN, with Bader's analysis of the density", "program": "our DFT code", "known_error": "In our tests on ten compounds of lanthanides with 4f in the core, our DFT code's charge on the lanthanide was 0.03 to 0.08 e higher than VASP's, and no other element's differed by more."}, "notes": ["A Bader charge is not an oxidation state: in a salt it's usually smaller, and in an alloy it also counts how the atoms share the space.", "Our own script averages the atoms' charges, and gives any maximum of the density on a bond between two like atoms of a non-metal or metalloid to those atoms.", "Electrons between the atoms, as in an electride, count as an atom's unless the density has a maximum there.", "The remaining notes are on the crystal's structure and ground state.", "Nd is calculated as trivalent, with its 4f electrons held in the core, so their moment and levels are left out. Its PAW file is pslibrary's, regenerated with an added f projector that was set by agreement with VASP."], "values": {"mean_charges_e": {"Nd": 1.57, "Ni": -0.54, "Si": -0.24}, "mean_basin_volumes_Å3": {"Nd": 18.0, "Ni": 14.0, "Si": 16.0}}, "structure": {"cell": {"a": 4.035, "c": 9.584}, "sites": [["Nd", "2a", 0, 0, 0], ["Ni", "4d", 0, 0.5, 0.25], ["Si", "4e", 0, 0, 0.368]], "relaxed_in": "r²SCAN", "starting_structure": "a measured one from the Crystallography Open Database"}, "ground_state": {"method": "r²SCAN", "program": "our DFT code", "energy_above_hull_meV_per_atom": 0, "magnetic_order_without_4f_moments": "none"}, "run_times": {"this_property": ["Our DFT code, r²SCAN single point with Bader charges (5 atoms, 1,152 k-points): 15 s on 4 vCPUs (AMD EPYC)."]}}